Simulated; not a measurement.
{"formula": "In0.867Ru0.133Sb", "space_group": "F-43m", "property": "random alloy", "of": {"alloy": "In1-xRuxSb", "x": 0.133}, "method": {"name": "r²SCAN+rVV10 on a special quasirandom cell of 60 atoms, at 0 K and without the entropy of mixing; the gap is HSE06's without spin–orbit coupling, from that cell's highest filled level to its lowest empty one", "program": "The DFT code, and icet 4.0 for the arrangement", "known_error": "In our tests on 13 compounds of Ru, Rh or Os without moments, to which it gave under 2.3 eV, HSE06's gap was always wider than the measured one, by 0.35 eV on average."}, "notes": ["The gap is that of one small arrangement, whose outermost levels may lie on a few atoms, so it can differ in a larger cell.", "In and Ru differ by an odd number of valence electrons. The cell has no spin and no defect to compensate that, where a real alloy may trap or compensate its carriers.", "Spin–orbit coupling is left out, which may narrow the gap.", "The cell holds only 4 Ru atoms, so it is a rough stand-in for a random alloy.", "The distances are means over each shared site's 4 nearest atoms.", "The formation energy is relative to fcc In, hcp Ru and rhombohedral Sb."], "caution": "Some of these results are doubtful; see the notes after them.", "values": {"band_gap_eV": 0.31, "mixing_energy_meV_per_atom": 40.3, "interaction_parameter_eV_per_shared_site": 0.698, "formation_energy_eV_per_atom": -0.066, "density_g_per_cm3": 5.87, "volume_Å3_per_atom": 33.2, "volume_above_vegards_law_percent": -0.1, "mean_nearest_neighbour_distances_Å": {"In–Sb": 2.83, "Ru–Sb": 2.54}}, "structure": {"cell": {"a": 6.428}, "sites": [[{"In": 0.867, "Ru": 0.133}, "4a", 0, 0, 0], ["Sb", "4c", 0.25, 0.25, 0.25]], "relaxed_in": "r²SCAN+rVV10", "starting_structure": "one between the relaxed InSb and RuSb, both begun in the structure of InSb, which is a measured one from the Crystallography Open Database"}, "ground_state": {"method": "r²SCAN+rVV10", "program": "dft", "energy_above_hull_meV_per_atom": 152}, "notes_on_the_results": {"notes": ["By a learned potential, RuSb would distort in this structure and gain 398 meV per atom. Its energy and volume leave that out, while the alloy's cell was free to distort, so the mixing energy may be too low, and the departure from Vegard's law may be the distortion's.", "Among measured and predicted phases the hull is of InSb (F-43m), RuSb2 (Pnnm) and RuIn3 (P4_2/mnm), and lies 112 meV per atom below the end members in this structure, from which the mixing energy is taken.", "Neither end member was found to have moments, and the cell was calculated without spin. Another cell, which was started with parallel spins on Ru, gave a mixing energy of 40.8 meV per atom, at x = 0.133.", "The structure is the supercell's average, in InSb's symmetry, and the atoms lie up to 0.44 Å from its sites. A learned potential took the relaxation's first steps, and DFT finished it."]}, "run_times": {"this_property": ["The learned potential PET-MAD, first guess at the structure, which DFT may not use, 2 runs (2 atoms): 12 to 18 s each on 4 vCPUs (AMD EPYC).", "r²SCAN+rVV10 single point, 5 runs (2 atoms): from 7 s (6×6×6 k-mesh, light settings) to 16 s (5×5×5 k-mesh, spin-polarised) on 4 vCPUs (Intel Xeon), summing to 47 s.", "r²SCAN+rVV10 relaxation (2 atoms, 11×11×11 k-mesh, 4 steps): 10 s on 4 vCPUs (Intel Xeon).", "r²SCAN+rVV10 single point with band energies, 3 runs (2 atoms, 7×7×7 k-mesh): from 5 s (bands at 2 k-points) to 13 s (bands at 72 k-points) on 4 vCPUs (Intel Xeon), summing to 25 s.", "r²SCAN+rVV10+SOC single point with band energies (2 atoms, 6×6×6 k-mesh, bands at 7 k-points): 14 s on 4 vCPUs (Intel Xeon).", "r²SCAN+rVV10+SOC single point with density of states (2 atoms, 2,000 k-points): 21 s on 4 vCPUs (Intel Xeon 6975P-C).", "r²SCAN+rVV10 single point, 9 runs: from 4 s (2 atoms, 5×5×5 k-mesh, spin-polarised) to 31 s (2 atoms, 1,800 k-points) on 4 vCPUs (AMD EPYC), summing to 90 s.", "r²SCAN+rVV10 single point, 3 runs: from 15 s (2 atoms, 1,800 k-points) to 10 min (60 atoms, 60 k-points, spin-polarised) on 16 vCPUs (AMD EPYC), summing to 14 min.", "r²SCAN+rVV10 relaxation, 5 runs (2 atoms): from 6 s (12×12×12 k-mesh, 5 steps) to 12 s (16×16×16 k-mesh, 3 steps) on 4 vCPUs (AMD EPYC), summing to 46 s.", "r²SCAN+rVV10 relaxation, 2 runs (60 atoms, 3×3×3 k-mesh): 3.2 min (4 steps) and 12 min (spin-polarised, 6 steps) on 16 vCPUs (AMD EPYC).", "r²SCAN+rVV10 single point with band energies (2 atoms, 1,024 k-points, bands at 145 k-points): 9 s on 4 vCPUs (AMD EPYC).", "r²SCAN+rVV10 single point with band energies, 5 runs (60 atoms, 18 k-points): from 2.2 min (bands at 38 k-points) to 6.1 min (bands at 60 k-points) on 16 vCPUs (AMD EPYC), summing to 19 min.", "The learned potential PET-OMat, relaxations of the shaken end members, with the choice of their supercell (60 atoms): 2.9 min on 4 vCPUs (AMD EPYC).", "icet and the learned potential PET-OMat, search for a special quasirandom structure, and its relaxation to start DFT from (60 atoms): 60 s on 4 vCPUs (AMD EPYC).", "r²SCAN+rVV10 relaxation, unconverged (60 atoms, 3×3×3 k-mesh, 6 steps): 8.8 min on 16 vCPUs (AMD EPYC).", "HSE06 single point with band energies (60 atoms, 4 k-points, bands at 3 k-points): 4.3 min on 32 vCPUs (AMD EPYC).", "Together these used 18 vCPU-hours.", "Of these, the runs added for a random alloy's supercell (methods run: a learned potential, r²SCAN+rVV10, HSE06) used 18 vCPU-hours.", "A calculation may also rest on runs that weren't added for it.", "Its runs, timed or not, include those on its pure end members."]}}